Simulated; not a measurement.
{"formula": "Nd4O4Se3", "space_group": "Amm2", "property": "piezoelectric response", "method": {"name": "r²SCAN, from the Berry phases and stresses of strained cells, the Born charges and the vibrations at Γ, at 0 K", "program": "our DFT code", "known_error": "In our tests of r²SCAN on three crystals like wurtzite, d₃₃ was 2 to 20% from the measured one, and a soft crystal's coefficients, or those whose electrons' and atoms' parts largely cancel, can be much further off; none of those tests used our PAW files with 4f in the core."}, "notes": ["The coefficients are the independent ones of one domain, in Voigt's notation, with x along a and y in the plane of a and b. e is for a held strain, and d for a free crystal. Both change sign in the inverted crystal.", "The remaining notes are on the crystal's structure and ground state.", "Nd is calculated as trivalent, with its 4f electrons held in the core, so their moment and levels are left out. Its PAW file is pslibrary's, regenerated with an added f projector that was set by agreement with VASP.", "The gap in r²SCAN is typically 20 to 30% too narrow, by our tests."], "caution": "Some of these results are doubtful; see the notes after them.", "structure": {"cell": {"a": 8.494, "b": 4.016, "c": 12.955}, "sites": [["Nd", "2a", 0, 0, 0], ["Nd", "2b", 0.5, 0, 0.017], ["Nd", "4c", 0.2367, 0, 0.6827], ["O", "2a", 0, 0, 0.5875], ["O", "2b", 0.5, 0, 0.6151], ["O", "4c", 0.244, 0, 0.087], ["Se", "2a", 0, 0, 0.3112], ["Se", "4c", 0.3541, 0, 0.3551]], "relaxed_in": "r²SCAN", "starting_structure": "a measured one from the Crystallography Open Database"}, "values": {"largest_longitudinal_e_C_per_m2": 1.07, "largest_longitudinal_d_pC_per_N": null, "largest_shear_d_pC_per_N": null, "size_of_hydrostatic_d_pC_per_N": 0.6, "largest_longitudinal_g_mV_m_per_N": 177, "largest_thickness_coupling_k2_percent": 4.2, "largest_shear_thickness_coupling_k2_percent": 38.4, "largest_clamped_film_e31f_C_per_m2": 2.48, "largest_harvesting_figure_GPa": 17.8, "e_C_per_m2": {"e15": 1.29, "e24": -0.02, "e31": 0.18, "e32": -0.08, "e33": 0.03}, "d_pC_per_N": null, "elastic_constants_GPa": {"C11": 167, "C12": 49.9, "C13": 49.4, "C22": 185, "C23": 61.3, "C33": 129, "C44": 48.6, "C55": 8.9, "C66": 51.8}}, "ground_state": {"method": "r²SCAN", "program": "our DFT code", "energy_above_hull_meV_per_atom": 0, "magnetic_order_without_4f_moments": "none"}, "notes_on_the_results": {"notes": ["Strain coefficients, for a free crystal, as calculated but too unsure to count: d₁₅ = 146, d₂₄ = −0.5, d₃₁ = 1.3, d₃₂ = −0.8 and d₃₃ = 0.1 pC/N.", "The longitudinal e is largest in size along (x, y, z) = (0.81, 0.00, 0.58), at +1.07 C/m². Of that, +0.06 comes from the electrons with the atoms held, and +1.01 from the atoms' shifts, to which the vibration at 48 cm⁻¹ (70% Se and 26% Nd, by kinetic energy) gives +0.99.", "A plate's most nearly longitudinal thickness vibration has a coupling k² of up to 4.2%, with the plate's normal along (x, y, z) = (0.69, 0.00, 0.72). Along it, the static permittivity with the cell held is 22.5, and the stiffness against stretching is 107 GPa. A shear thickness vibration's k² is up to 38.4%, with the normal along a. Its motion is along (x, y, z) = (0.00, 0.00, 1.00), with an e of 1.29 C/m² in size and a stiffness at zero field of 8.9 GPa. The static permittivity along that normal is 34.2.", "In a film that its substrate holds in the plane, the transverse coefficient e₃₁,f, which is the charge on its faces for a stretch in the plane, is up to 2.48 C/m² in size, with the film's normal along (x, y, z) = (0.95, 0.13, 0.28). With that normal, e₃₁,f is −2.48 C/m² for a stretch along (x, y, z) = (−0.30, 0.26, 0.92), against −0.77 for one across that. Of the −2.48, −0.17 comes from the electrons with the atoms held, and −2.31 from the atoms' shifts, to which the vibration at 48 cm⁻¹ (70% Se and 26% Nd, by kinetic energy) gives −2.46. The harvesting figure e₃₁,f²/ε is up to 17.8 GPa, with the normal along (x, y, z) = (0.93, 0.14, 0.35), where e₃₁,f is 2.42 C/m² in size and the film's relative permittivity is 36.9.", "The strain coefficients d are too unsure to count one by one, since together they would change by more than a quarter with C₁₁, C₂₂, … C₆₆ each 1 GPa stiffer and the vibrations stiffer by their likely error. Most of that change comes from the vibrations, the lowest of which is at 48 cm⁻¹. So stiffened, the largest longitudinal d would be 40.5 pC/N and the largest shear coefficient would be 104 pC/N. A plate's largest voltage coefficient g is less sensitive, and is 177 mV m/N in size, with the field along (x, y, z) = (0.66, 0.00, 0.75). The hydrostatic coefficient, which is the polarisation that an equal pressure on all sides gives, is less sensitive, and is 0.6 pC/N in size. For a field along the polar axis, in whichever sense gives the larger result, the least of the three principal strain coefficients is −0.8 pC/N. That is no further from zero than its error of 0.8 pC/N, so its sign isn't settled.", "Those oversensitive figures came out as follows: the largest longitudinal d 56.7 pC/N and the largest shear coefficient 145.9 pC/N."]}, "run_times": {"this_property": ["Our DFT code, r²SCAN DFPT Γ-point phonons, permittivity and Born charges with their ground state (11 atoms, 80 k-points, 2,240-point k-mesh for the field's response in a reduced basis): 13 min on 16 vCPUs (AMD EPYC).", "Our DFT code, r²SCAN single point with Berry-phase polarisation (11 atoms, 256 k-points): 57 s on 4 vCPUs (Intel Xeon).", "Our DFT code, r²SCAN single point with Berry-phase polarisation, 6 runs (11 atoms, 256 k-points): 14 to 29 s each on 16 vCPUs, summing to 2.0 min.", "Together these used 4.2 vCPU-hours."]}}